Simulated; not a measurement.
{"formula": "Fe2Pt9Ag", "space_group": "P4/mmm", "property": "orbital make-up of the electronic states", "method": {"name": "r²SCAN, with Löwdin's projections of the states", "program": "our DFT code", "known_error": "In our tests on 61 crystals, our DFT code and VASP agreed within 0.05 eV on a centre and 1 point on a share nine times in ten, but another choice of orbitals often changes a share by 10 to 60% of itself, and typically moves a centre by 0.1 eV, or by 0.3 for an early metal's d and 0.7 for a metal's p."}, "notes": ["Our DFT code projects the states on free atoms' orbitals, made orthogonal by Löwdin's method, and our own script averages over energy, so counts and shares are approximate.", "A shell's centre is the mean energy of the middle 80% of its filled states, over all its element's atoms, and its marks are the means around their 10% and 90% points. Its count includes its share of the bonds, so a formally empty shell has one too.", "Energies are from the Fermi level, and states are counted down to −12 eV. A shell may have gaps between its marks, so its centre is a mean and needn't be a level. Weight in a distant band can pull a mark far out, and the centre too.", "Densities of states are of both spins, and are converged to about 5%, except beside narrow peaks and in dips. Those at the Fermi level are averaged over about 0.1 eV, so beside a steep edge they take in its tail.", "The rest of the states lies in shells that aren't named, such as most elements' outer s, or in no orbital, as between the atoms. Most metals' empty p shells aren't projected on, so their neighbours' counts and shares take in part of that weight.", "These states are calculated without spin–orbit coupling, which would split Pt 5d.", "The remaining notes are on the crystal's structure and ground state.", "r²SCAN puts the magnetic metals Cr, Fe and Co too low in energy beside many of their compounds, so one that has been made can seem unstable, most of all where that element is among its competing phases.", "r²SCAN can give a metal moments that are too large, or that the real one lacks, and can choose the wrong order."], "structure": {"cell": {"a": 3.918, "c": 11.723}, "sites": [["Fe", "2g", 0, 0, 0.3314], ["Pt", "1c", 0.5, 0.5, 0], ["Pt", "2e", 0, 0.5, 0.5], ["Pt", "2h", 0.5, 0.5, 0.3375], ["Pt", "4i", 0, 0.5, 0.1756], ["Ag", "1a", 0, 0, 0]], "relaxed_in": "r²SCAN", "starting_structure": "a calculated one from the Alexandria database"}, "values": {"filled_shells": {"Fe 3d": {"electrons_per_atom": 6.4, "centre_eV": -4.16, "lower_mark_eV": -6.2, "upper_mark_eV": -1.4}, "Pt 5d": {"electrons_per_atom": 9.0, "centre_eV": -3.47, "lower_mark_eV": -6.1, "upper_mark_eV": -1.0}, "Ag 4d": {"electrons_per_atom": 9.8, "centre_eV": -4.5, "lower_mark_eV": -6.2, "upper_mark_eV": -2.0}}, "states_at_the_fermi_level_per_eV_per_atom": 0.71, "mean_states_per_eV_per_atom_in_ranges_from_the_fermi_level": {"−1.5 to 0 eV": 1.0, "−0.3 to 0 eV": 0.75, "0 to 0.3 eV": 0.7, "0 to 1.5 eV": 0.75}, "shares_at_the_fermi_level_percent": {"Pt 5d": 77, "Fe 3d": 9, "Ag 4d": 2, "the rest": 12}, "states_at_the_fermi_level_per_eV_per_atom_of_its_element": {"Fe 3d": 0.37, "Pt 5d": 0.74, "Ag 4d": 0.17}}, "ground_state": {"method": "r²SCAN", "program": "our DFT code", "energy_above_hull_meV_per_atom": 20, "magnetic_order": "ferromagnetic"}, "notes_on_the_results": {"notes": ["Within 1.5 eV of the Fermi level the density of states, per eV and atom and averaged over about 0.1 eV, is highest (1.67) at −1.40 eV. Within 1.5 eV of the Fermi level it is lowest (0.30) at the upper end of that range."]}, "run_times": {"this_property": ["Our DFT code, r²SCAN single point with density of states (12 atoms, 243 k-points, 1,734-point k-mesh for the density of states, spin-polarised): 51 s on 16 vCPUs (AMD EPYC)."]}}